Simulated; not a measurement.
{"formula": "KPbHF6", "space_group": "P1", "property": "spin–orbit splittings at the band edges", "method": {"name": "r²SCAN with spin–orbit coupling", "program": "dft", "known_error": "In our tests on 11 semiconductors with no atom heavier than tellurium, r²SCAN's split-off energies were typically 5% under the measured ones (in Carrier and Wei, arXiv:cond-mat/0403409), while its gaps are usually too narrow, and its spin splittings have had only one test against measurement (Sakano et al., arXiv:1205.3005)."}, "notes": ["The bands, and so the gap, were made self-consistent with spin–orbit coupling, with no atom moved.", "Coordinates of k are in the reciprocal axes of the conventional cell.", "The remaining notes are on the crystal's structure and ground state.", "The gap of a halide in r²SCAN is typically 25 to 35% too narrow, by our tests."], "caution": "The crystal's structure or ground state is in some doubt; see the notes after the results.", "structure": {"cell": {"a": 4.787, "b": 5.369, "c": 5.934, "alpha": 86.16, "beta": 64.89, "gamma": 81.86}, "sites": [["K", "1a", 0, 0, 0], ["Pb", "1a", 0.6523, 0.5582, 0.6028], ["H", "1a", 0.3638, 0.4888, 0.2945], ["F", "1a", 0.0984, 0.6043, 0.315], ["F", "1a", 0.2034, 0.4771, 0.8009], ["F", "1a", 0.5086, 0.879, 0.4608], ["F", "1a", 0.5737, 0.3972, 0.2845], ["F", "1a", 0.6096, 0.7608, 0.8988], ["F", "1a", 0.8374, 0.2066, 0.642]], "relaxed_in": "r²SCAN", "starting_structure": "a calculated one from the Alexandria database"}, "values": {"r²SCAN_gap_without_the_coupling_eV": 3.87, "r²SCAN_gap_with_the_coupling_eV": 3.9, "valence_top_at": "near k = (0.49, 0.47, −0.06)", "conduction_bottom_at": "Γ", "valence_spin_splitting_meV": 3, "valence_spin_splitting_coefficient_α_eV_Å": "under 0.05", "conduction_spin_splitting_meV": 0, "conduction_spin_splitting_coefficient_α_eV_Å": "under 0.05"}, "ground_state": {"method": "r²SCAN", "program": "dft", "energy_above_hull_meV_per_atom": 47, "magnetic_order": "none"}, "notes_on_the_results": {"notes": ["Without the coupling, neither edge is a threefold level that lies clear of the other bands, so no split-off energy is given.", "Spins at the valence edge: the band's two branches lie 3.4 meV apart. The edge lies 0.066 Å⁻¹ from the zone-boundary point k = (0.5, 0.5, 0), where time reversal makes them meet, and under 1 meV higher than the band there. Near that point they have no splitting that is linear in k, or one with a coefficient under 0.05 eV Å. The fit gives about 0.029, which is too small to be resolved here.", "Spins at the conduction edge: the band's two branches lie within 1 meV of each other. Near Γ they have no splitting that is linear in k, or one with a coefficient under 0.05 eV Å. The fit gives about 0.017, which is too small to be resolved here.", "The remaining notes are on the crystal's structure and ground state.", "Started from a learned potential's guess instead, DFT relaxes the crystal into another form, with space group P1 and 15.21 Å³ per atom, which is 25 meV per atom lower, and which the energy above the hull doesn't count."]}, "run_times": {"this_property": ["r²SCAN+SOC single point with band energies (9 atoms, 72 k-points, with a search for the band edges over many further k-points): 44 s on 16 vCPUs (Intel Xeon)."]}}